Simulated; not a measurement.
{"property": "capture of carriers at a defect's level", "host": "α-Al₂O₃", "formula": "Al2O3", "space_group": "R-3c", "defect": "an interstitial Ru", "symbol": "Ru_i", "level": "(+1/0)", "series": ["Capture at the levels of Ru_i in α-Al₂O₃", "Capture at the (+1/0) level of Ru_i in α-Al₂O₃, alone and with a neighbouring defect", "Capture at the (+1/0) level of interstitials in α-Al₂O₃", "Capture at the (+1/0) level of interstitial Ru, in several hosts"], "method": "Every value is calculated by DFT, and not measured, in our plane-wave PAW DFT code. Each is under its method's name: the screened hybrid HSE06; DD-r²SCAN, which is r²SCAN with a share of 1/ε∞ = 0.322 of unscreened exact exchange; the middle-range hybrid HISS; or plain r²SCAN, whose gap is too narrow. The cell has 190 sites, on r²SCAN's lattice, with one mean-value k-point and smooth cutoffs centred on 510 eV (HSE06 and HISS) and 540 eV (DD-r²SCAN and r²SCAN). Each charge's start came from a search of many sites, shapes and spins in r²SCAN and HSE06. HSE06 relaxed those starts. To find two states that a downhill path joins, one charge's structure is then given the other charge and relaxed. Each method relaxed both states at those spins, and followed each along the line through the minima, with closed shells kept unpolarised. Lower electronic states were searched for at both minima's structures, and not at the other points. The points take a looser SCF tolerance than the default, which moved a test's energy by under 0.2 meV. Where the carrier leaves its orbital on the defect, the difference of the two curves is extended as a straight line. Levels have Kumagai and Oba's correction (Phys. Rev. B 89, 195205), and count from that method's own band edges. The ions beyond the cell are added, as a second vibration that a point charge displaces, to the relaxation energies, Huang–Rhys factors, light, barriers and cross-sections. Cross-sections follow Alkauskas, Yan and Van de Walle (Phys. Rev. B 90, 075202), on each method's anharmonic curves. All take HSE06's electron–phonon coupling with the bands within 26 meV of the edge, uncorrected for the cell's charge, and a point charge's Sommerfeld factor at HSE06's harmonic mean mass. That analysis is by our own code. There is no spin–orbit coupling, dispersion term, vibrational entropy or narrowing of the gap by vibrations.", "lab_check": {"result": "This kind missed most of the marks that were set before it was compared with measurements. Only its levels passed. The figures are HSE06's, mostly for Si, Ge and GaN, and no gate oxide or silicon nitride was checked.", "levels": "Passed in HSE06 and DD-r²SCAN, and missed in the other two. 55 of 57 were found, and missed by 0.13 eV on average (10% of the gap), and by up to 0.67. DD-r²SCAN's missed by 0.13, HISS's by 0.18 and r²SCAN's by 0.28. Differences within a host missed by 0.14 eV, which is 90% of their mean size, though those over 0.2 eV had the right sign in 93% of pairs. The only three in oxides (Ga₂O₃ and ZnO) were all about 0.4 eV too shallow (34 to 71% of their depth). HSE06's gaps of GaN and AlN are 8% too narrow, and the other hybrids' 5 to 16% too wide. Oxides' gaps may be further off.", "relaxation_energies": "Missed. 20 were too large by 0.17 eV on average (53% of the measured mean), as an offset and not a factor, and the other hybrids' were larger still. In GaN about 0.07 eV of that comes from how the measured ones are defined. Changes within a host were good to 28%, and those over 0.1 eV had the right sign in 96% of pairs. Ten phonon energies were 37% too low, largely as they leave out the ions beyond the cell.", "light": "Missed. All 16 energies were too low, by 0.45 eV on average (17%; DD-r²SCAN's missed by 12% and HISS's by 11%) and by up to 1.3 in ZnO, though changes over 0.2 eV within a host all had the right sign. Ten widths in GaN were within 11% on average, but their order was unreliable.", "cross_sections": "Missed badly. 30 of 44 got a value. The 16 that release under three times their relaxation energy were off by a median factor of 10, and by up to 10⁵. The other 14 were off by a median factor of about 6,000, and by up to 10¹⁰ or more, nearly all too low, as were all 7 at attractive centres.", "barriers": "Missed. The cross-sections' own had a value for only 11, which missed by 0.02 eV on average, or as much as their size. Of the 16 classical barriers on the curves, 8 were under 0.1 eV, and the rest were 0.12 to 2.3 eV. So a high barrier or a small cross-section here doesn't show that the real capture is slow."}, "known_error": "A random sample, of 69 levels of 25 defects, was repeated in HSE06 in a cell about twice as large, at one k-point. In gaps over 2 eV the levels moved by 0.3% of the gap on average, the relaxation energies by 1.5% of their mean and the barriers by 5% of theirs. In narrower gaps those were 1.3%, 7% and 27%, the last mostly in a few cases. Cross-sections typically moved under twofold, but at worst by over 10⁵ (in Ge). By the later, fuller set of those repeats, about one in nine distances between the minima, and one in seven Huang–Rhys factors, moved by 10% or more. Searching 26 crossings in all coordinates changed their barriers by about 20% of their mean, and lowered 5 by over 0.1 eV. In a small cell, VASP's HSE06 repeated 172 sums of the two relaxation energies to 0.3% of their mean in the wider gaps, and to 0.5% in the narrower. In one more it ended in another electronic state, and was 55% higher. A barrier that rests on an extended curve is rough. Searching 47 defects again, with three times the random moves, found a state that was over 0.1 eV lower at 5 of their 154 stable charges (3%), all in oxides.", "definitions": "Q is the mass-weighted distance along the straight line from the higher charge's minimum (x = 0) to the lower's (x = 1). A charge's relaxation energy is its energy at the other's structure above its own minimum. Its phonon energy is from the cell's curvature along Q about that minimum, and its Huang–Rhys factor counts the phonons in its relaxation. A barrier on the curves is the least classical energy at which the two states meet, with the carrier at its band's edge. Tunnelling or a crossing off the line can make a real activation energy far lower, and a repulsive centre's field adds to it. Marcus's is (released − λ)²/4λ, for the mean relaxation energy λ, where the two are within twofold. A capture is inverted if it releases more than the final charge's relaxation energy. Light's energies are vertical ones, between the level and that band's edge. They're given where they lie in the gap and both charges keep the carrier on the defect, and don't show that it glows. A width is at half height, for a Gaussian. It takes one vibration along the line for all those in the cell, and so is narrower than they would give wherever soft and stiff ones both take part. A cross-section is for direct capture by many phonons alone, into one final structure, and is the coefficient over √(3kT/m), with the density-of-states mass. It leaves out capture through excited or hydrogen-like states, other vibrations, Auger capture and light, so a real one can be far larger. The carrier is taken to be in its band, though many oxides trap holes by themselves. A host's atom between the sites, with an empty site beside it, has sometimes just swung aside by about 1 Å, with its bonds whole. A small v is a vacancy.", "notes_with_values_in_HSE06_unless_they_name_another_method": ["Some of these results are doubtful; see the notes after them."], "band_gap_eV": {"HSE06": 8.11, "DD-r²SCAN": 10.15, "HISS": 9.45, "r²SCAN": 7.15}, "level_above_valence_band_eV": {"HSE06": 6.22, "DD-r²SCAN": 7.23, "HISS": 7.0, "r²SCAN": 5.34}, "distance_between_the_minima_u½Å": {"HSE06": 1.6, "DD-r²SCAN": 1.6, "HISS": 1.58, "r²SCAN": 1.6}, "longest_move_of_an_atom_Å": {"HSE06": 0.14, "DD-r²SCAN": 0.14, "HISS": 0.14, "r²SCAN": 0.14}, "part_of_each_relaxation_energy_from_ions_beyond_the_cell_eV": 0.39, "states": [{"charge": 1, "net_spin_μB": 1, "structure_in_HSE06": "One Ru lies between the sites, with 6 O at 2.08 to 2.23 Å and 2 Al at 2.23 to 2.24 Å.", "relaxation_energy_eV": {"HSE06": 1.61, "DD-r²SCAN": 1.67, "HISS": 1.68, "r²SCAN": 1.55}, "phonon_energy_meV": {"HSE06": 66, "DD-r²SCAN": 67, "HISS": 68, "r²SCAN": 65}, "Huang_Rhys_factor": {"HSE06": 22.0, "DD-r²SCAN": 23.0, "HISS": 22.0, "r²SCAN": 22.0}}, {"charge": 0, "net_spin_μB": 2, "structure_in_HSE06": "One Ru lies between the sites, with 6 Al at 2.20 to 2.81 Å and 6 O at 2.22 Å. Only an atom's twelve nearest neighbours are counted, and others may be as near as the last.", "relaxation_energy_eV": {"HSE06": 1.65, "DD-r²SCAN": 1.73, "HISS": 1.73, "r²SCAN": 1.59}, "phonon_energy_meV": {"HSE06": 62, "DD-r²SCAN": 64, "HISS": 65, "r²SCAN": 61}, "Huang_Rhys_factor": {"HSE06": 24.0, "DD-r²SCAN": 24.0, "HISS": 24.0, "r²SCAN": 23.0}}], "electron_capture": {"reaction": "Ru_i(+1) + e⁻ → Ru_i(0)", "centre": "attractive", "energy_released_eV": {"HSE06": 1.9, "DD-r²SCAN": 2.92, "HISS": 2.44, "r²SCAN": 1.82}, "barrier_rests_on_an_extended_curve_in": "HSE06 and r²SCAN", "barrier_on_the_curves_eV": {"HSE06": 0.01, "HISS": 0.07, "r²SCAN": 0.01}, "Marcus's_barrier_eV": {"HSE06": 0.01, "DD-r²SCAN": 0.22, "HISS": 0.08, "r²SCAN": 0.01}, "emitted_light_eV": {"HSE06": 0.25, "DD-r²SCAN": 1.18, "HISS": 0.71, "r²SCAN": 0.23}, "its_width_at_0_K_eV": {"DD-r²SCAN": 0.86}, "absorbed_light_that_frees_the_carrier_eV": {"HSE06": 3.51, "DD-r²SCAN": 4.59, "HISS": 4.12, "r²SCAN": 3.37}, "doubts_on_the_cross_section": "The coupling is that of one of several orbitals of nearly the same energy, so the carrier's own may differ. A value over 1.1e-13 cm² passes what s-wave scattering allows at 300 K, so it only shows that the capture is very fast.", "direct_multiphonon_cross_section_at_300_K_cm²": {"HSE06": 1.7e-13, "DD-r²SCAN": 5e-15, "HISS": 4.9e-14, "r²SCAN": 1.8e-13}, "its_range_among_the_hybrids_in_decades": 1.5}, "hole_capture": {"reaction": "Ru_i(0) + h⁺ → Ru_i(+1)", "centre": "neutral", "energy_released_eV": {"HSE06": 6.22, "DD-r²SCAN": 7.23, "HISS": 7.0, "r²SCAN": 5.34}, "barrier_rests_on_an_extended_curve_in": "HSE06, DD-r²SCAN, HISS and r²SCAN", "barrier_on_the_curves_eV": {"HSE06": "over 2.5", "DD-r²SCAN": "over 2.5", "HISS": "over 2.5", "r²SCAN": "over 2.5"}, "Marcus's_barrier_eV": {"HSE06": "over 2.5", "DD-r²SCAN": "over 2.5", "HISS": "over 2.5", "r²SCAN": 2.26}, "emitted_light_eV": {"HSE06": 4.61, "DD-r²SCAN": 5.56, "HISS": 5.33, "r²SCAN": 3.78}, "its_width_at_0_K_eV": {"HSE06": 0.75, "DD-r²SCAN": 0.77, "HISS": 0.78, "r²SCAN": 0.74}, "absorbed_light_that_frees_the_carrier_eV": {"HSE06": 7.86, "DD-r²SCAN": 8.97, "HISS": 8.74, "r²SCAN": 6.92}, "doubts_on_the_cross_section": "In HSE06 the capture releases over three times its relaxation energy, where one vibration gives far too little, and other routes usually take over. The coupling along the line is very weak, as it is where symmetry forbids it, so other vibrations, or a band just past the edge, may carry the capture.", "direct_multiphonon_cross_section_at_300_K_cm²": {"HSE06": "under 1e-24", "DD-r²SCAN": "under 1e-24", "HISS": "under 1e-24", "r²SCAN": "under 1e-24"}, "in_HSE06": {"coupling_eV_per_u½Å": 0.0001, "coupling_taken_at": "Ru_i(+1)", "Sommerfeld_factor_at_300_K": 1.0}}, "agreement_between_methods": {"the_level_lies": {"in the gap's upper half": "HSE06, DD-r²SCAN, HISS and r²SCAN"}, "the_lower_barrier_on_the_curves_is": {"the electron's": "HSE06, DD-r²SCAN, HISS and r²SCAN"}, "the_electron's_capture_is": {"inverted": "HSE06, DD-r²SCAN, HISS and r²SCAN"}, "the_hole's_capture_is": {"inverted": "HSE06, DD-r²SCAN, HISS and r²SCAN"}, "range_of_λ_among_the_hybrids_as_percent_of_its_mean": 5}, "atoms_in_HSE06": {"orbital_that_takes_the_carrier": "By Löwdin's projections at x = 0.5 and one k-point, which can make like atoms differ, it has 72% on Ru1 (mostly d), 6% on O1 (mostly p), 6% on O2 (mostly p), 6% on O4 (mostly p) and 6% on O3 (mostly p), and 0% on the half of the atoms that is furthest from the defect.", "bonds_and_near_distances_that_change_most_Å_from_+1_to_0": ["O1–Ru1 2.077 → 2.220", "O2–Ru1 2.077 → 2.219", "O4–Ru1 2.079 → 2.220", "O3–Ru1 2.079 → 2.218", "Al3–O3 1.968 → 1.872", "Al4–O4 1.968 → 1.872"], "columns": "atom | place at x = 0, in Å from the defect's middle | move to x = 1, in Å | moments at x = 0 and 1, in μB | Bader charges likewise", "nearest_atoms": ["Ru1 | 0.00 0.00 0.00 | 0.00 0.00 0.00 | 0.74 1.54 | 0.32 -0.21", "O1 | -1.75 0.08 1.12 | -0.12 0.01 0.07 | 0.01 0.06 | -1.62 -1.68", "O2 | 1.75 -0.08 -1.12 | 0.13 -0.01 -0.07 | 0.01 0.06 | -1.62 -1.68", "O3 | 0.95 1.48 1.10 | 0.06 0.10 0.09 | 0.01 0.06 | -1.62 -1.68", "O4 | -0.95 -1.48 -1.10 | -0.06 -0.10 -0.08 | 0.01 0.06 | -1.62 -1.68", "O5 | -0.86 1.65 -1.23 | 0.00 0.02 0.04 | 0.10 0.06 | -1.66 -1.68", "O6 | 0.86 -1.65 1.23 | 0.00 -0.01 -0.04 | 0.10 0.06 | -1.66 -1.68", "Al1 | 0.02 -0.06 2.23 | -0.02 0.06 -0.04 | 0.01 0.01 | 2.55 2.54", "Al2 | -0.02 0.06 -2.23 | 0.02 -0.06 0.04 | 0.01 0.01 | 2.55 2.54", "Al3 | 2.41 1.39 2.42 | 0.00 0.02 0.00 | 0.00 0.00 | 2.59 2.59", "Al4 | -2.41 -1.39 -2.42 | 0.00 -0.02 0.00 | 0.00 0.00 | 2.59 2.59"]}, "curves_in_HSE06": {"columns": "x | Q in u½Å | the cell's energy in eV above its own minimum, of Ru_i(+1) | of Ru_i(0). Brackets mark a point that the curve leaves out, as one charge's electrons are changing their state there or before it, and a dash one that wasn't obtained.", "points": ["-1.31 | -2.10 | 2.618 | –", "-0.98 | -1.58 | 1.415 | –", "-0.66 | -1.06 | 0.613 | –", "-0.33 | -0.53 | 0.150 | (2.126)", "0.00 | 0.00 | 0.000 | 1.254", "0.25 | 0.40 | 0.081 | 0.696", "0.50 | 0.80 | 0.318 | 0.305", "0.75 | 1.20 | 0.700 | 0.075", "1.00 | 1.60 | 1.214 | 0.000", "1.34 | 2.15 | (1.857) | 0.135", "1.72 | 2.76 | – | 0.594", "2.11 | 3.38 | – | 1.396", "2.52 | 4.04 | – | 2.597"]}, "repeats": {"HSE06_in_80_sites_at_one_k_point": {"level_above_valence_band_eV": 6.27, "distance_u½Å": 1.5, "relaxation_energies_eV": [1.61, 1.65], "barriers_eV": {"electron": 0.01, "hole": "over 2.5"}, "sum_of_that_cell's_own_two_relaxation_energies_at_those_structures_eV": {"HSE06 in our DFT code": 2.212, "HSE06 in VASP 6.6.1, at 600 eV": 2.223}}}, "host_crystal": {"primitive_cell_Å": ["-4.7596 0.0000 0.0000", "2.3798 -4.1219 0.0000", "-2.3798 1.3740 4.3321"], "supercell_matrix": [[-2, -3, -1], [0, 2, -1], [3, 0, -1]], "nearest_image_Å": 12.7, "means_over_directions_in_r²SCAN": {"optical_permittivity": 3.1, "static_permittivity": 10.1, "mean_longitudinal_optical_phonon_meV": 108}, "masses_of_one_band_and_valley_in_HSE06": {"electron": {"density_of_states": 0.38, "harmonic_mean": 0.38}, "hole": {"density_of_states": 2.1, "harmonic_mean": 0.9}}}, "notes_on_the_results": {"notes_with_values_in_HSE06_unless_they_name_another_method": ["In the search for starts Ru_i(0) had another spin within 0.1 eV, so its spin is undecided."]}, "run_times": ["HSE06 relaxation and search for lower electronic states in our DFT code, 3 runs (191 atoms): 26 to 32 s each on one H200.", "HSE06 in our DFT code: both charges' relaxations, the points of both curves, and the searches for lower electronic states, 2 runs (81 to 191 atoms): 83 to 188 s each on one H200.", "HSE06 relaxation of the perfect supercell, and band edges in the primitive cell, in our DFT code, 2 runs (80 to 190 atoms): 9 to 22 s each on one H200.", "HSE06 electron–phonon couplings with the band edges in our DFT code (191 atoms): 120 s on one H200.", "DD-r²SCAN in our DFT code: both charges' relaxations, the points of both curves, and the searches for lower electronic states (191 atoms): 270 s on one H200.", "DD-r²SCAN relaxation of the perfect supercell, and band edges in the primitive cell, in our DFT code (190 atoms): 14 s on one H200.", "HISS in our DFT code: both charges' relaxations, the points of both curves, and the searches for lower electronic states (191 atoms): 228 s on one H200.", "HISS relaxation of the perfect supercell, and band edges in the primitive cell, in our DFT code (190 atoms): 28 s on one H200.", "r²SCAN in our DFT code: both charges' relaxations, the points of both curves, and the searches for lower electronic states (191 atoms): 786 s on 32 vCPUs (AMD EPYC).", "r²SCAN relaxation of the perfect supercell, and band edges in the primitive cell, in our DFT code (190 atoms): 12 s on 32 vCPUs (AMD EPYC)."]}